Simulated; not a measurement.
{"formula": "BaLa2S4", "space_group": "I-42d", "property": "Bader charges", "method": {"name": "r²SCAN+rVV10, with Bader's analysis of the density", "program": "our DFT code", "known_error": "In our tests on over 100 crystals, our DFT code's and VASP's mean charges of an element differed by 0.01 e in the median, and by about 0.3 e at most, in perchlorates, where our DFT code's match a calculation with all the electrons."}, "notes": ["A Bader charge is not an oxidation state: in a salt it's usually smaller, and in an alloy it also counts how the atoms share the space.", "Our own script averages the atoms' charges, and gives any maximum of the density on a bond between two like atoms of a non-metal or metalloid to those atoms.", "The remaining notes are on the crystal's structure and ground state.", "The gap in r²SCAN+rVV10 is typically 20 to 30% too narrow, by our tests."], "structure": {"cell": {"a": 8.939, "c": 8.878}, "sites": [["Ba", "4a", 0, 0, 0], ["La", "8d", 0.3734, 0.25, 0.125], ["S", "16e", 0.0774, 0.1692, 0.3119]], "relaxed_in": "r²SCAN+rVV10", "starting_structure": "a calculated one from the Materials Project"}, "values": {"mean_charges_e": {"Ba": 1.42, "La": 1.91, "S": -1.31}, "mean_basin_volumes_Å3": {"Ba": 24.0, "La": 21.0, "S": 27.8}}, "ground_state": {"method": "r²SCAN+rVV10", "program": "our DFT code", "energy_above_hull_meV_per_atom": 0, "magnetic_order": "none"}, "run_times": {"this_property": ["Our DFT code, r²SCAN+rVV10 single point with Bader charges (14 atoms, 5×5×5 k-mesh): 37 s on 4 vCPUs (AMD EPYC)."]}}